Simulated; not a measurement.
{"formula": "C5H12O4", "space_group": "I-4", "property": "relaxed structure and formation energy", "method": {"name": "r²SCAN+rVV10", "program": "dft", "known_error": "On molecular and organic crystals with hydrogen in our tests, none with a Hubbard U, it put 14 formation energies 0.1 eV per atom below their measured enthalpies, and made volumes 5% too small, on average. Its competing phases and elements may have used any of our builds. Put on one zero, their energies agreed within 0.13 meV per atom in nine of ten, but about one magnetic run in fifty ended in another state."}, "notes": ["A learned potential took the relaxation's first steps, and DFT finished it. No distortion of lower symmetry was looked for, except any that an order of spins or orbitals brings, so the crystal may be unstable against one.", "The hull is built from a list of measured and predicted phases of these elements, in the same method. Most of those were relaxed by a learned potential and then loosely by DFT, which in a few left the potential's cell as it was.", "The formation energy leaves out zero-point energy, which matters with so much hydrogen.", "The cohesive energy is relative to free atoms, and not to free molecules.", "An organic compound can lie far above the hull and still keep, since its bonds change only over high barriers.", "A label such as C1 counts that element's sites, in the structure's order.", "The formation energy is relative to graphite, H₂ molecules and O₂ molecules.", "Our list of phases has no other structure of this formula, so none was compared.", "In a crystal of molecules, the gap in r²SCAN+rVV10 was typically 35 to 45% narrower than by G₀W₀ in our tests."], "values": {"formation_energy_eV_per_atom": -0.511, "energy_above_hull_meV_per_atom": 160, "cohesive_energy_eV_per_atom": 4.22, "band_gap_eV": 5.65, "gap_is_direct": false, "least_direct_gap_eV": 5.72, "density_g_per_cm3": 1.5, "volume_Å3_per_atom": 7.16, "magnetic_order": "none", "dimensions_of_bonding": 0, "is_polar": false, "nearest_neighbours_Å": {"H–O": 0.98, "C–H": 1.09, "C–C": 1.53}, "neighbours": {"C1": "4 C at 1.53 Å", "C2": "2 H at 1.09 and 1.10 Å (108° apart), 1 O at 1.43 Å and 1 C at 1.53 Å (O–C–C 112°)", "H1": "1 C at 1.09 Å", "H2": "1 C at 1.10 Å", "H3": "1 O at 0.98 Å, facing 1 O at 1.70 Å (O–H···O 164°)", "O": "1 H at 0.98 Å and 1 C at 1.43 Å"}, "lowest_mixture_of_other_formulas": [{"formula": "H2O", "space_group": "R-3", "share_of_atoms": 0.571, "formation_energy_eV_per_atom": -1.067, "structure_is_from": "the Materials Project"}, {"formula": "CH4", "space_group": "I-43m", "share_of_atoms": 0.238, "formation_energy_eV_per_atom": -0.258, "structure_is_from": "the Materials Project"}, {"formula": "C", "share_of_atoms": 0.191}], "energy_above_that_mixture_meV_per_atom": 160}, "measured": ["Measured at 15 K: a = 6.087 Å and c = 8.496 Å (Jha et al., Acta Crystallographica B, 2020; COD 2022073). The relaxed volume is 4.4% smaller. In the measured cell, the relaxed fractional coordinates put every atom within 0.08 Å of its measured place.", "Measured: formation enthalpy -920.5 kJ/mol (combustion calorimetry).", "Measured: volume 7.49 Å³/atom (15 K, diffraction)."], "structure": {"cell": {"a": 6.014, "c": 8.317}, "sites": [["C", "2a", 0, 0, 0], ["C", "8g", 0.1229, 0.165, 0.1081], ["H", "8g", 0.0028, 0.2537, 0.1831], ["H", "8g", 0.0757, 0.7638, 0.8115], ["H", "8g", 0.1072, 0.2287, 0.495], ["O", "8g", 0.1735, 0.742, 0.4829]], "relaxed_in": "r²SCAN+rVV10", "before_relaxation": {"source": "a measured one from the Crystallography Open Database", "space_group": "I-4", "cell": {"a": 6.087, "c": 8.496}, "sites": [["C", "2a", 0, 0, 0], ["C", "8g", 0.1253, 0.1602, 0.1068], ["H", "8g", 0.0119, 0.2459, 0.1792], ["H", "8g", 0.0662, 0.7653, 0.8153], ["H", "8g", 0.1103, 0.2335, 0.5014], ["O", "8g", 0.1804, 0.7456, 0.4813]]}}, "notes_on_the_results": {"notes": ["The strongest bonds, judged by their lengths, form separate C₅H₁₂O₄ groups, and the shortest contact between those is H–O at 1.70 Å. Between atoms other than H it is O–O at 2.66 Å.", "The relaxed crystal is itself among the listed phases, and the Materials Project or the COD lists a sample in its space group.", "No moments survive from a start with parallel spins.", "The band gap is indirect, from a point near k = (0.1, 0.4, 0) to Γ. The least direct gap lies at Γ. Here k is in the reciprocal axes of the conventional cell."]}, "run_times": {"relaxation_and_ground_state": ["r²SCAN+rVV10 single point (21 atoms, 4×4×4 k-mesh, spin-polarised): 13 s on 4 vCPUs (AMD EPYC).", "r²SCAN+rVV10 relaxation, 2 runs (21 atoms): 9 s (288 k-points, 2 steps) and 12 s (4×4×4 k-mesh, 11 steps) on 16 vCPUs (AMD EPYC).", "r²SCAN+rVV10 single point with band energies (21 atoms, 4×4×4 k-mesh, bands at 76 k-points): 7 s on 16 vCPUs (AMD EPYC).", "r²SCAN+rVV10 single point with band energies (21 atoms, 4×4×4 k-mesh, bands at 13 k-points): 8 s on 4 vCPUs (AMD EPYC).", "Together these used 8.9 vCPU-minutes."]}}